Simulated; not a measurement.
{"formula": "Ga2VMoO6", "space_group": "C2/c", "property": "effective masses", "method": {"name": "r²SCAN+U without spin–orbit coupling or phonons, as the bare bands' conductivity masses, averaged over each edge's carriers at 300 K", "program": "The DFT code and BoltzTraP2 26.3.1"}, "notes": ["A carrier's mass is the harmonic mean over directions.", "The distance to the next band is the least at one k-point, among the states within 0.1 eV of the edge.", "The masses are averaged over magnetic domains.", "The moments are held in their order, which a real crystal may have lost at 300 K. Another order, even of nearly the same energy, can halve or double a heavy mass.", "These masses can depend strongly on the U, and with the same U two codes differed by a quarter in one of our tests. Real carriers in such a crystal may hop as small polarons, which are left out.", "The remaining notes are on the crystal's structure and ground state.", "The gap in r²SCAN+U may be too narrow, but a U on Mo or W can also open a gap in a crystal that is really a metal.", "r²SCAN+U can choose the wrong magnetic order, or give one to a crystal that really has none."], "caution": "Some of these results are doubtful; see the notes after them.", "values": {"electron_mass_mₑ": 21, "electron_masses_by_direction_mₑ": {"along b": 13, "at 28° from the normal to the ab plane": 27, "at 7° from [10−1]": 34}, "electron_density_of_states_mass_mₑ": 12, "effective_density_of_conduction_states_at_300_K_per_cm3": 1.1e+21, "distance_to_the_next_conduction_band_of_its_spin_eV": 0.03, "hole_mass_mₑ": 18, "hole_masses_by_direction_mₑ": {"along b": 13, "at 15° from the normal to the bc plane": 17, "at 15° from c": 32}, "hole_density_of_states_mass_mₑ": 10, "effective_density_of_valence_states_at_300_K_per_cm3": 8.4e+20, "distance_to_the_next_valence_band_of_its_spin_eV": 0.0}, "structure": {"cell": {"a": 10.838, "b": 8.887, "c": 5.553, "beta": 112.55}, "sites": [["Ga", "8f", 0.2086, 0.0864, 0.1925], ["V", "4e", 0, 0.4018, 0.25], ["Mo", "4e", 0, 0.7623, 0.25], ["O", "8f", 0.1074, 0.2574, 0.1627], ["O", "8f", 0.1066, 0.4184, 0.6642], ["O", "8f", 0.1497, 0.0679, 0.8332]], "relaxed_in": "r²SCAN+U (U = 1 eV on V and 2.7 eV on Mo)", "starting_structure": "a calculated one from the Alexandria database"}, "ground_state": {"method": "r²SCAN+U", "program": "dft", "energy_above_hull_meV_per_atom": 92, "magnetic_order": "antiferromagnetic", "kind_of_order_is_decided_in_this_method": false}, "notes_on_the_results": {"notes": ["The magnetic cell is twice as large as the crystal's primitive cell. That folds the bands, so the next band can be the same one, brought from another wavevector.", "The remaining notes are on the crystal's structure and ground state.", "In its magnetic order, a distortion strains the crystal by up to 0.4% and shifts atoms by up to 0.03 Å, which is averaged out in the structure that is given."], "on_the_method": {"known_error": "We have no test on magnets or on bands as narrow as its electrons' and holes', whose masses depend strongly on the functional and the U, and whose real carriers often hop as small polarons."}}, "run_times": {"this_property": ["r²SCAN+U single point with band energies, 4 runs (40 atoms, 96 k-points, spin-polarised): from 2.4 min (bands at 61 k-points) to 4.8 min (bands at 320 k-points) on 16 vCPUs (AMD EPYC), summing to 15 min.", "BoltzTraP2, band interpolation and Boltzmann transport (40 atoms, 24 bands, 223 irreducible k-points): 8 s on 4 vCPUs (AMD EPYC).", "Together these used 4.0 vCPU-hours."]}}